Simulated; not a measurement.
{"material": "amorphous Ta₅₁Mg₂₉Si₁₂Hf₈ oxide", "family": "amorphous high-κ oxides", "design": {"base": "Ta", "second": "Si", "second_percent": 12, "third": "Mg", "third_percent": 29, "fourth": "Hf", "fourth_percent": 8, "nitrogen": 0}, "nominal_atomic_percent": {"Hf": 2.7, "Mg": 9.78, "O": 66.27, "Si": 4.05, "Ta": 17.2}, "method": "One cell of this glass, which learned potentials quenched from the melt and DFT then relaxed. One cell's values scatter about the glass's. Springs kept the hot anions from pairing. So fast a quench leaves more disorder than a real glass has, and the composition may really crystallise or unmix. VASP then calculated the cells in r²SCAN+rVV10 at one k-point, without spin. A cell counts as relaxed if no force is over 0.15 eV/Å. A learned potential proposes how the ions follow a strain or a field, and directions in which it slides are pinned. That can leave one cell's modulus a fifth too high. The moduli are Voigt's averages, an upper bound. Neighbours are counted within 1.32 times the cation's usual distance to its three nearest anions, and their means are over the cations. The mean bond length averages each kind of bond's median. The formation energy is from the elements' crystals and molecules, whose runs had their own cutoff and k-meshes, with no correction. The electrons' responses are plain r²SCAN's. The spectrum is of independent electrons on a finer mesh, with the empty bands raised by HSE06's shift. Tauc's line is fitted where α is 30,000 to 200,000 per cm, and no gap is given where it ends well below the cells' lowest transitions. The index is at 633 nm, from ε∞ in a finite field, with that spectrum's dispersion.", "check_against_measurements": {"summary": "Against measurements on dense films and bulk glasses of oxides and oxynitrides, this method's mean error, and its root-mean-square error in a change, were: density 1% low and 5% (45 cases); Young's modulus 18% low and 21% (29 cases); index 1% high and 3% (34 cases); dielectric constant κ 3% low and 37% (76 cases); Tauc gap 13% low and 23% (31 cases, and 1 with no value). Over amorphous materials of all sorts, they were 1% high and 2% for 50 bond lengths, and 1% high and 13% for 53 coordination numbers. No formation energy or thermal conductivity was compared.", "properties": {"density": {"bar": "met", "least_change_taken_as_resolved": "12%"}, "Young's modulus": {"bar": "missed, with an error in a change of 21% (23% among films), against a bar of 11% and 64% for predicting no change", "least_change_taken_as_resolved": "26%"}, "refractive index": {"bar": "missed, with an error in a change of 4.1% among films, against a bar of 3.5% and 19% for predicting no change", "least_change_taken_as_resolved": "7%"}, "dielectric constant κ": {"bar": "missed, with an error in a change of 37% (45% among films), against a bar of 15% and 90% for predicting no change", "least_change_taken_as_resolved": "57%"}, "Tauc gap": {"bar": "missed, with an error in a change of 23%, against a bar of 9% and 39% for predicting no change", "least_change_taken_as_resolved": "26%"}, "mean bond length": {"bar": "missed, with an error in a change of 2.7% among films, against a bar of 2% and 22% for predicting no change", "least_change_taken_as_resolved": "4%"}, "mean coordination number": {"bar": "missed, with an error in a change of 13% (15% among films), against a bar of 10% and 69% for predicting no change", "least_change_taken_as_resolved": "17%"}}}, "atoms_in_the_cell": {"Hf": 2, "Mg": 10, "O": 67, "Si": 4, "Ta": 18}, "density_g_per_cm3": 6.558, "youngs_modulus_gpa": 111.759, "mean_coordination": 5.441, "mean_bond_length_angstrom": 1.976, "formation_energy_ev_per_atom": -3.062, "static_dielectric_constant": 16.257, "refractive_index": 1.97, "tauc_gap_ev": 4.838, "bulk_modulus_gpa": 87.727, "shear_modulus_gpa": 43.395, "electronic_dielectric_constant": 3.748, "hse06_gap_between_levels_at_gamma_ev": 4.829, "failures": [], "structure_from_the_learned_potential": {"cubic_cell_side_angstrom": 10.902, "positions_angstrom": {"Hf": [[2.658, 2.583, 2.794], [9.041, 6.4, 3.785]], "Mg": [[0.98, 9.636, 7.947], [8.344, 7.804, 9.587], [6.941, 0.45, 8.871], [7.26, 6.306, 7.143], [5.14, 3.991, 8.204], [8.345, 9.111, 6.956], [4.029, 0.375, 7.831], [1.115, 5.802, 2.284], [2.263, 8.858, 2.981], [3.137, 7.678, 8.452]], "O": [[9.906, 10.738, 3.029], [5.932, 1.947, 0.361], [5.163, 10.84, 9.505], [4.157, 3.488, 1.493], [5.713, 10.898, 6.502], [4.316, 2.489, 6.999], [10.378, 9.104, 6.626], [2.236, 2.08, 0.913], [9.148, 3.975, 10.066], [3.099, 4.664, 5.749], [1.485, 7.765, 7.468], [6.869, 3.455, 9.381], [7.116, 3.991, 1.709], [3.809, 10.141, 4.556], [0.913, 9.435, 1.536], [4.741, 6.466, 2.62], [2.438, 4.542, 3.153], [9.535, 6.646, 10.61], [0.03, 8.949, 9.678], [8.493, 10.792, 5.689], [0.052, 4.438, 1.233], [1.09, 6.544, 0.224], [7.487, 5.643, 4.827], [10.206, 2.581, 7.959], [10.736, 0.724, 0.254], [7.508, 7.018, 2.372], [3.069, 8.977, 10.003], [4.23, 7.218, 5.373], [10.466, 6.356, 5.379], [4.058, 0.284, 1.047], [6.209, 9.865, 1.54], [8.218, 9.811, 8.81], [8.955, 7.361, 7.723], [6.664, 8.203, 6.504], [6.882, 6.645, 9.108], [4.31, 6.284, 8.969], [5.546, 5.498, 0.253], [1.779, 2.98, 7.247], [3.987, 8.983, 2.015], [9.149, 9.205, 0.417], [6.472, 0.44, 3.889], [5.229, 4.524, 4.018], [9.033, 8.4, 4.405], [0.927, 3.485, 9.872], [0.386, 2.359, 2.765], [9.061, 2.495, 1.509], [10.44, 7.132, 2.322], [8.338, 1.181, 10.112], [0.17, 0.706, 5.353], [5.857, 8.835, 3.89], [8.501, 4.709, 7.182], [2.575, 2.159, 4.96], [7.486, 1.768, 7.444], [4.097, 9.064, 7.409], [7.003, 2.917, 5.078], [5.893, 4.872, 6.642], [0.109, 5.625, 8.433], [2.733, 1.226, 9.349], [2.029, 0.442, 3.036], [1.093, 9.432, 4.507], [2.209, 6.979, 3.534], [2.284, 10.886, 6.941], [5.562, 7.957, 0.017], [9.657, 4.511, 3.349], [4.381, 1.613, 3.182], [4.097, 3.452, 9.709], [0.067, 0.337, 8.655]], "Si": [[10.135, 3.446, 2.25], [3.043, 3.11, 6.245], [6.447, 4.448, 5.194], [5.528, 6.572, 9.938]], "Ta": [[10.702, 6.98, 7.088], [7.003, 1.055, 5.592], [8.509, 3.278, 8.216], [5.061, 8.88, 5.868], [9.69, 10.506, 9.943], [1.045, 2.094, 8.694], [10.091, 9.859, 4.822], [1.931, 0.248, 5.14], [10.737, 8.008, 0.641], [7.591, 2.749, 0.194], [0.383, 0.451, 1.996], [10.744, 5.127, 10.257], [4.487, 9.654, 10.882], [5.453, 4.717, 1.936], [4.893, 10.755, 2.93], [3.5, 5.852, 4.269], [3.879, 2.054, 10.799], [5.979, 8.042, 2.229]]}}, "structure_relaxed_by_dft": {"cubic_cell_side_angstrom": 10.848, "positions_angstrom": {"Hf": [[2.661, 2.56, 2.799], [9.02, 6.396, 3.73]], "Mg": [[0.96, 9.569, 7.857], [8.289, 7.756, 9.563], [6.833, 0.472, 8.841], [7.231, 6.302, 7.097], [5.029, 4.077, 8.162], [8.343, 9.082, 6.912], [3.973, 0.403, 7.806], [1.159, 5.797, 2.254], [2.242, 8.836, 2.958], [3.116, 7.585, 8.437]], "O": [[10.017, 10.735, 2.936], [5.901, 1.944, 0.373], [5.024, 0.085, 9.549], [4.042, 3.371, 1.408], [5.681, 0.015, 6.512], [4.279, 2.498, 6.953], [10.331, 9.034, 6.531], [2.151, 1.86, 0.959], [9.092, 3.974, 10.051], [3.014, 4.662, 5.758], [1.503, 7.707, 7.414], [6.81, 3.523, 9.374], [7.023, 3.981, 1.742], [3.837, 10.089, 4.584], [1.001, 9.432, 1.427], [4.746, 6.419, 2.644], [2.506, 4.545, 3.093], [9.521, 6.617, 10.561], [0.034, 8.913, 9.592], [8.46, 10.77, 5.67], [0.091, 4.427, 1.252], [1.14, 6.505, 0.181], [7.431, 5.665, 4.762], [10.093, 2.592, 7.996], [10.699, 0.794, 0.119], [7.532, 6.98, 2.292], [3.055, 8.85, 10.011], [4.215, 7.204, 5.388], [10.417, 6.336, 5.31], [4.052, 0.263, 1.119], [6.184, 9.801, 1.538], [8.099, 9.767, 8.76], [8.922, 7.339, 7.704], [6.662, 8.179, 6.484], [6.872, 6.542, 9.083], [4.31, 6.161, 8.887], [5.418, 5.441, 0.277], [1.729, 2.904, 7.234], [3.973, 8.903, 2.008], [9.111, 9.159, 0.381], [6.486, 0.422, 3.882], [5.164, 4.475, 4.021], [8.954, 8.403, 4.328], [0.946, 3.448, 9.848], [0.429, 2.349, 2.786], [9.026, 2.51, 1.52], [10.446, 7.134, 2.294], [8.263, 1.191, 10.056], [0.146, 0.723, 5.37], [5.865, 8.764, 3.907], [8.483, 4.737, 7.111], [2.531, 2.167, 4.926], [7.389, 1.801, 7.433], [4.12, 8.998, 7.476], [7.01, 2.931, 5.032], [5.864, 4.87, 6.603], [0.128, 5.59, 8.384], [2.624, 1.122, 9.326], [2.108, 0.392, 3.047], [1.082, 9.391, 4.478], [2.203, 6.971, 3.526], [2.284, 10.796, 6.906], [5.561, 7.905, 10.823], [9.618, 4.493, 3.363], [4.413, 1.644, 3.224], [4.051, 3.321, 9.612], [10.811, 0.292, 8.482]], "Si": [[10.122, 3.43, 2.275], [2.979, 3.098, 6.224], [6.424, 4.453, 5.152], [5.505, 6.491, 9.893]], "Ta": [[10.652, 6.954, 7.023], [6.971, 1.09, 5.588], [8.413, 3.327, 8.184], [5.045, 8.87, 5.899], [9.591, 10.471, 9.855], [0.976, 2.021, 8.679], [10.018, 9.87, 4.708], [1.896, 0.244, 5.111], [10.73, 7.972, 0.58], [7.565, 2.764, 0.212], [0.557, 0.502, 1.826], [10.734, 5.08, 10.201], [4.453, 9.562, 0.044], [5.33, 4.619, 1.944], [4.888, 10.714, 2.962], [3.483, 5.848, 4.287], [3.863, 1.932, 10.719], [5.986, 7.982, 2.247]]}}, "run_times": ["melt and quench on the learned potential PET-MAD-S 1.6 (with VASP's single points, to correct its pressure), 6 runs (97 to 104 atoms): 5,384 to 6,916 s each on 4 vCPUs (AMD EPYC).", "r²SCAN+rVV10 relaxation in VASP, 6 runs (97 to 104 atoms): 283 to 1,021 s each on 16 vCPUs (AMD EPYC, Intel Xeon).", "r²SCAN response to a field in VASP, 4 runs (97 to 104 atoms): 1,060 to 1,998 s each on 16 vCPUs (AMD EPYC, Intel Xeon).", "r²SCAN+rVV10 force constants in VASP, 4 runs (97 to 104 atoms): 538 to 1,090 s each on 16 vCPUs (AMD EPYC, Intel Xeon).", "r²SCAN+rVV10 elastic constants in VASP, 6 runs (97 to 104 atoms): 828 to 1,269 s each on 16 vCPUs (AMD EPYC, Intel Xeon).", "HSE06 levels in VASP, 4 runs (97 to 104 atoms): 219 to 363 s each on 16 vCPUs (AMD EPYC).", "r²SCAN optical spectrum in VASP, 4 runs (97 to 104 atoms): 629 to 1,020 s each on 16 vCPUs (AMD EPYC)."]}